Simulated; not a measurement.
{"formula": "Ba3PN", "space_group": "P6_3/mmc", "property": "relaxed structure and formation energy", "method": {"name": "r²SCAN+rVV10", "program": "dft", "known_error": "On compounds with a large volume per atom in our tests, it missed measured formation enthalpies by 0.06 eV per atom and volumes by 1.7% on average. Its competing phases and elements may have used one too. Put on one zero, their energies agreed within 0.13 meV per atom in nine of ten, but about one magnetic run in fifty ended in another state."}, "notes": ["A learned potential took the relaxation's first steps, and DFT finished it. No distortion of lower symmetry was looked for, except any that an order of spins or orbitals brings, so the crystal may be unstable against one.", "The hull is built from a list of measured and predicted phases of these elements, in the same method. Most of those were relaxed by a learned potential and then loosely by DFT, which in a few left the potential's cell as it was.", "The formation energy is relative to bcc Ba, black P (measured enthalpies usually start from red P or else from white P, which lies higher) and N₂ molecules."], "caution": "Some of these results are doubtful; see the notes after them.", "values": {"formation_energy_eV_per_atom": -0.978, "energy_above_hull_meV_per_atom": 14, "cohesive_energy_eV_per_atom": 3.98, "band_gap_eV": 1.06, "gap_is_direct": true, "least_direct_gap_eV": 1.06, "density_g_per_cm3": 5.25, "volume_Å3_per_atom": 28.9, "magnetic_order": "none", "dimensions_of_bonding": 3, "is_polar": false, "nearest_neighbours_Å": {"Ba–N": 2.63, "Ba–P": 3.59}, "neighbours": {"Ba": "2 N at 2.63 Å (76° apart), 8 Ba (2 at 3.59, 2 at 3.60 and 4 at 3.84 Å) and 4 P (2 at 3.59 and 2 at 3.84 Å)", "P": "12 Ba (6 at 3.59 and 6 at 3.84 Å)", "N": "6 Ba at 2.63 Å"}, "lowest_mixture_of_other_formulas": [{"formula": "Ba3P2", "space_group": "I-42d", "share_of_atoms": 0.477, "formation_energy_eV_per_atom": -1.259, "structure_is_from": "the Materials Project"}, {"formula": "Ba12N7", "space_group": "P2/m", "share_of_atoms": 0.468, "formation_energy_eV_per_atom": -0.672, "structure_is_from": "our own calculations"}, {"formula": "Ba2PN3", "space_group": "P-1", "share_of_atoms": 0.055, "formation_energy_eV_per_atom": -1.19, "structure_is_by_analogy": true}], "energy_above_that_mixture_meV_per_atom": 3}, "structure": {"cell": {"a": 7.184, "c": 6.465}, "sites": [["Ba", "6h", 0.8336, 0.6672, 0.25], ["P", "2c", "1/3", "2/3", 0.25], ["N", "2a", 0, 0, 0]], "relaxed_in": "r²SCAN+rVV10", "before_relaxation": {"source": "a calculated one from the Alexandria database", "space_group": "P6_3/mmc", "cell": {"a": 7.333, "c": 6.599}, "sites": [["Ba", "6h", 0.8348, 0.6696, 0.25], ["P", "2c", "1/3", "2/3", 0.25], ["N", "2a", 0, 0, 0]]}}, "notes_on_the_results": {"notes": ["In a separate calculation of its elastic constants at 0 K, a strain lowered the structure's energy, so it came out mechanically unstable. These values are for it undistorted.", "The crystal lies 14 meV per atom above another structure of this formula, one from our own calculations in space group P2_1/c. That structure has a formation energy of −0.992 eV per atom and 29.6 Å³ per atom, and is listed with 20 atoms in its primitive cell. On its own mesh of k-points, that structure's gap is 1.6 eV in r²SCAN+rVV10.", "The relaxed crystal is itself among the listed phases, one built by analogy with a form of Ba₃BiN.", "No moments survive from a start with parallel spins.", "The band gap is direct, at Γ.", "At its size, the gap in r²SCAN+rVV10 is typically 20 to 40% too narrow, by our tests, and can be under half the real one."]}, "run_times": {"relaxation_and_ground_state": ["The learned potential PET-MAD, first guess at the structure, which DFT may not use (10 atoms): 8 s on 4 vCPUs (Intel Xeon).", "r²SCAN+rVV10 single point, 2 runs (10 atoms): 8 s (162 k-points) and 12 s (4×4×4 k-mesh, spin-polarised) on 4 vCPUs.", "r²SCAN+rVV10 relaxation (10 atoms, 4×4×4 k-mesh, 5 steps): 9 s on 4 vCPUs (AMD EPYC).", "r²SCAN+rVV10 single point with band energies, 2 runs (10 atoms, 4×4×4 k-mesh): 5 s (bands at 3 k-points) and 8 s (bands at 40 k-points) on 4 vCPUs (AMD EPYC).", "Together these used 3.3 vCPU-minutes."]}}